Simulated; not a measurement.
{"series": "X–H → H in one of that atom's back bonds (X is the site's own atom), at the dangling bond that H111 leaves in a stack of SiO₂ on Si(001) (model 3), and in stacks of the same bonding, by the channel's share of Ge", "what_changes": "the channel's share of Ge", "about": "These values are gathered from the members' own records, and the series may have further members that aren't given here. A pair of members is compared in the methods that have both. The methods disagree on it if two put it in opposite orders, each by more than any stated margin, and it's otherwise too close to tell if one is within that margin. Signs are counted likewise. A percentage is null where the mean size is within the margin. Agreement between methods doesn't show that they're right.", "quantities": [{"quantity": "the barrier from the start, in eV", "methods_and_checks": [{"for": ["0%: a dangling bond on Si, backed by two Si and one O, with Si"], "about": "Plane-wave PAW DFT, with waves that fade out about a cutoff of 510 eV and end at 561, the one k-point (¼, ¼, ¼) and 0.01 eV of Gaussian smearing. A learned potential proposed each route, and r²SCAN and HSE06 each relaxed its ends and its elastic band, unless a member's note says otherwise. The other hybrids are single points on HSE06's path, and the other functionals on r²SCAN's. Each member has its own lowest route, so the partner atoms can differ, as well as what the series changes. A route has a start and an end. Each is this route's own local minimum, with the reactants or the products side by side, and their lowest form can lie well under it. Against 10 measured activation energies of H₂'s reaction with dangling bonds and of the H's loss, with zero-point terms, HSE06 was 0.35 eV off on average (16% of their size). That missed our marks, but beat predicting no change between like cases. The others' mean misses were: HISS 0.36 eV (17%), r²SCAN 0.39 eV (18%). At the Si and Ge of a channel, its barriers counted from H₂ in the gas were on average 0.33 eV too low (21%), and its energies to free an H atom 0.48 eV too high (18%). Some of the measured barriers count from H₂ dissolved in the oxide, which could move that first error by 0.1 eV (6%) either way. Those are all in Si, SiGe, SiC or SiO₂, and no other material's, passivant's or step's energy was checked. On SiO₂ on Si(001) (model 3): The disorder of so small a cell leaves a built-in field of about 0.5 V/nm in the film, in HSE06, which shifts its levels with depth."}, {"for": ["25%: a dangling bond on Si, backed by two Si and one O, with Si₀.₇₅Ge₀.₂₅"], "about": "Plane-wave PAW DFT, with waves that fade out about a cutoff of 510 eV and end at 561, the one k-point (¼, ¼, ¼) and 0.01 eV of Gaussian smearing. A learned potential proposed each route, and r²SCAN and HSE06 each relaxed its ends and its elastic band, unless a member's note says otherwise. The other hybrids are single points on HSE06's path, and the other functionals on r²SCAN's. Each member has its own lowest route, so the partner atoms can differ, as well as what the series changes. A route has a start and an end. Each is this route's own local minimum, with the reactants or the products side by side, and their lowest form can lie well under it. Against 10 measured activation energies of H₂'s reaction with dangling bonds and of the H's loss, with zero-point terms, HSE06 was 0.35 eV off on average (16% of their size). That missed our marks, but beat predicting no change between like cases. The others' mean misses were: HISS 0.36 eV (17%), r²SCAN 0.39 eV (18%). At the Si and Ge of a channel, its barriers counted from H₂ in the gas were on average 0.33 eV too low (21%), and its energies to free an H atom 0.48 eV too high (18%). Some of the measured barriers count from H₂ dissolved in the oxide, which could move that first error by 0.1 eV (6%) either way. Those are all in Si, SiGe, SiC or SiO₂, and no other material's, passivant's or step's energy was checked. On SiO₂ on strained Si₀.₇₅Ge₀.₂₅(001): The disorder of so small a cell leaves a built-in field of about 0.5 V/nm in the film, in HSE06, which shifts its levels with depth. The alloy's order has two planes of pure Si and two of half Ge in turn, which a trend with depth will follow. The three planes beside interface 2 have no Ge."}, {"for": ["50%: a dangling bond on Si, backed by one Ge, one O and one Si, with Si₀.₅Ge₀.₅"], "about": "Plane-wave PAW DFT, with waves that fade out about a cutoff of 510 eV and end at 561, the one k-point (¼, ¼, ¼) and 0.01 eV of Gaussian smearing. A learned potential proposed each route, and r²SCAN and HSE06 each relaxed its ends and its elastic band, unless a member's note says otherwise. The other hybrids are single points on HSE06's path, and the other functionals on r²SCAN's. Each member has its own lowest route, so the partner atoms can differ, as well as what the series changes. A route has a start and an end. Each is this route's own local minimum, with the reactants or the products side by side, and their lowest form can lie well under it. Against 10 measured activation energies of H₂'s reaction with dangling bonds and of the H's loss, with zero-point terms, HSE06 was 0.35 eV off on average (16% of their size). That missed our marks, but beat predicting no change between like cases. The others' mean misses were: HISS 0.36 eV (17%), r²SCAN 0.39 eV (18%). At the Si and Ge of a channel, its barriers counted from H₂ in the gas were on average 0.33 eV too low (21%), and its energies to free an H atom 0.48 eV too high (18%). Some of the measured barriers count from H₂ dissolved in the oxide, which could move that first error by 0.1 eV (6%) either way. Those are all in Si, SiGe, SiC or SiO₂, and no other material's, passivant's or step's energy was checked. On SiO₂ on strained Si₀.₅Ge₀.₅(001): The disorder of so small a cell leaves a built-in field of about 0.5 V/nm in the film, in HSE06, which shifts its levels with depth."}], "members": [{"member": "0%: a dangling bond on Si, backed by two Si and one O, with Si", "HSE06": 1.96, "HISS": 2.18, "r²SCAN": 1.87, "RPBE": 1.75}, {"member": "25%: a dangling bond on Si, backed by two Si and one O, with Si₀.₇₅Ge₀.₂₅", "note": "In r²SCAN the end lies under 0.03 eV below the top, and so is hardly a minimum.", "HSE06": 1.94, "HISS": 2.18, "r²SCAN": 1.85, "RPBE": 1.71}, {"member": "50%: a dangling bond on Si, backed by one Ge, one O and one Si, with Si₀.₅Ge₀.₅", "HSE06": 1.92, "HISS": 2.16, "r²SCAN": 1.83, "RPBE": 1.7}], "agreement": {"margin": 0.05, "all methods": {"on_each_member's_sign": {"agree": 3, "disagree": 0}, "on_each_pair's_order": {"agree": 0, "disagree": 0, "too_close_to_tell": 3}}, "HISS against HSE06": {"on_each_member's_sign": {"agree": 3, "disagree": 0}, "on_each_pair's_order": {"agree": 0, "disagree": 0, "too_close_to_tell": 3}, "mean_difference": 0.233, "mean_absolute_difference_as_percent_of_the_mean_size": 12.0, "mean_absolute_difference_in_changes_between_members_as_percent_of_their_mean_size": null}, "r²SCAN against HSE06": {"on_each_member's_sign": {"agree": 3, "disagree": 0}, "on_each_pair's_order": {"agree": 0, "disagree": 0, "too_close_to_tell": 3}, "mean_difference": -0.09, "mean_absolute_difference_as_percent_of_the_mean_size": 4.6, "mean_absolute_difference_in_changes_between_members_as_percent_of_their_mean_size": null}, "RPBE against HSE06": {"on_each_member's_sign": {"agree": 3, "disagree": 0}, "on_each_pair's_order": {"agree": 0, "disagree": 0, "too_close_to_tell": 3}, "mean_difference": -0.22, "mean_absolute_difference_as_percent_of_the_mean_size": 11.3, "mean_absolute_difference_in_changes_between_members_as_percent_of_their_mean_size": null}}}, {"quantity": "the reverse barrier, in eV", "methods_and_checks": [{"for": ["0%: a dangling bond on Si, backed by two Si and one O, with Si"], "about": "Plane-wave PAW DFT, with waves that fade out about a cutoff of 510 eV and end at 561, the one k-point (¼, ¼, ¼) and 0.01 eV of Gaussian smearing. A learned potential proposed each route, and r²SCAN and HSE06 each relaxed its ends and its elastic band, unless a member's note says otherwise. The other hybrids are single points on HSE06's path, and the other functionals on r²SCAN's. Each member has its own lowest route, so the partner atoms can differ, as well as what the series changes. A route has a start and an end. Each is this route's own local minimum, with the reactants or the products side by side, and their lowest form can lie well under it. Against 10 measured activation energies of H₂'s reaction with dangling bonds and of the H's loss, with zero-point terms, HSE06 was 0.35 eV off on average (16% of their size). That missed our marks, but beat predicting no change between like cases. The others' mean misses were: HISS 0.36 eV (17%), r²SCAN 0.39 eV (18%). At the Si and Ge of a channel, its barriers counted from H₂ in the gas were on average 0.33 eV too low (21%), and its energies to free an H atom 0.48 eV too high (18%). Some of the measured barriers count from H₂ dissolved in the oxide, which could move that first error by 0.1 eV (6%) either way. Those are all in Si, SiGe, SiC or SiO₂, and no other material's, passivant's or step's energy was checked. On SiO₂ on Si(001) (model 3): The disorder of so small a cell leaves a built-in field of about 0.5 V/nm in the film, in HSE06, which shifts its levels with depth."}, {"for": ["25%: a dangling bond on Si, backed by two Si and one O, with Si₀.₇₅Ge₀.₂₅"], "about": "Plane-wave PAW DFT, with waves that fade out about a cutoff of 510 eV and end at 561, the one k-point (¼, ¼, ¼) and 0.01 eV of Gaussian smearing. A learned potential proposed each route, and r²SCAN and HSE06 each relaxed its ends and its elastic band, unless a member's note says otherwise. The other hybrids are single points on HSE06's path, and the other functionals on r²SCAN's. Each member has its own lowest route, so the partner atoms can differ, as well as what the series changes. A route has a start and an end. Each is this route's own local minimum, with the reactants or the products side by side, and their lowest form can lie well under it. Against 10 measured activation energies of H₂'s reaction with dangling bonds and of the H's loss, with zero-point terms, HSE06 was 0.35 eV off on average (16% of their size). That missed our marks, but beat predicting no change between like cases. The others' mean misses were: HISS 0.36 eV (17%), r²SCAN 0.39 eV (18%). At the Si and Ge of a channel, its barriers counted from H₂ in the gas were on average 0.33 eV too low (21%), and its energies to free an H atom 0.48 eV too high (18%). Some of the measured barriers count from H₂ dissolved in the oxide, which could move that first error by 0.1 eV (6%) either way. Those are all in Si, SiGe, SiC or SiO₂, and no other material's, passivant's or step's energy was checked. On SiO₂ on strained Si₀.₇₅Ge₀.₂₅(001): The disorder of so small a cell leaves a built-in field of about 0.5 V/nm in the film, in HSE06, which shifts its levels with depth. The alloy's order has two planes of pure Si and two of half Ge in turn, which a trend with depth will follow. The three planes beside interface 2 have no Ge."}, {"for": ["50%: a dangling bond on Si, backed by one Ge, one O and one Si, with Si₀.₅Ge₀.₅"], "about": "Plane-wave PAW DFT, with waves that fade out about a cutoff of 510 eV and end at 561, the one k-point (¼, ¼, ¼) and 0.01 eV of Gaussian smearing. A learned potential proposed each route, and r²SCAN and HSE06 each relaxed its ends and its elastic band, unless a member's note says otherwise. The other hybrids are single points on HSE06's path, and the other functionals on r²SCAN's. Each member has its own lowest route, so the partner atoms can differ, as well as what the series changes. A route has a start and an end. Each is this route's own local minimum, with the reactants or the products side by side, and their lowest form can lie well under it. Against 10 measured activation energies of H₂'s reaction with dangling bonds and of the H's loss, with zero-point terms, HSE06 was 0.35 eV off on average (16% of their size). That missed our marks, but beat predicting no change between like cases. The others' mean misses were: HISS 0.36 eV (17%), r²SCAN 0.39 eV (18%). At the Si and Ge of a channel, its barriers counted from H₂ in the gas were on average 0.33 eV too low (21%), and its energies to free an H atom 0.48 eV too high (18%). Some of the measured barriers count from H₂ dissolved in the oxide, which could move that first error by 0.1 eV (6%) either way. Those are all in Si, SiGe, SiC or SiO₂, and no other material's, passivant's or step's energy was checked. On SiO₂ on strained Si₀.₅Ge₀.₅(001): The disorder of so small a cell leaves a built-in field of about 0.5 V/nm in the film, in HSE06, which shifts its levels with depth."}], "members": [{"member": "0%: a dangling bond on Si, backed by two Si and one O, with Si", "HSE06": 0.06, "HISS": 0.1, "r²SCAN": 0.04, "RPBE": 0.04}, {"member": "25%: a dangling bond on Si, backed by two Si and one O, with Si₀.₇₅Ge₀.₂₅", "note": "In r²SCAN the end lies under 0.03 eV below the top, and so is hardly a minimum.", "HSE06": 0.03, "HISS": 0.07, "r²SCAN": 0.01, "RPBE": 0.0}, {"member": "50%: a dangling bond on Si, backed by one Ge, one O and one Si, with Si₀.₅Ge₀.₅", "HSE06": 0.06, "HISS": 0.11, "r²SCAN": 0.04, "RPBE": 0.02}], "agreement": {"margin": 0.05, "all methods": {"on_each_member's_sign": {"agree": 0, "disagree": 0, "too_close_to_tell": 3}, "on_each_pair's_order": {"agree": 0, "disagree": 0, "too_close_to_tell": 3}}, "HISS against HSE06": {"on_each_member's_sign": {"agree": 2, "disagree": 0, "too_close_to_tell": 1}, "on_each_pair's_order": {"agree": 0, "disagree": 0, "too_close_to_tell": 3}, "mean_difference": 0.0433, "mean_absolute_difference_as_percent_of_the_mean_size": null, "mean_absolute_difference_in_changes_between_members_as_percent_of_their_mean_size": null}, "r²SCAN against HSE06": {"on_each_member's_sign": {"agree": 0, "disagree": 0, "too_close_to_tell": 3}, "on_each_pair's_order": {"agree": 0, "disagree": 0, "too_close_to_tell": 3}, "mean_difference": -0.02, "mean_absolute_difference_as_percent_of_the_mean_size": null, "mean_absolute_difference_in_changes_between_members_as_percent_of_their_mean_size": null}, "RPBE against HSE06": {"on_each_member's_sign": {"agree": 0, "disagree": 0, "too_close_to_tell": 3}, "on_each_pair's_order": {"agree": 0, "disagree": 0, "too_close_to_tell": 3}, "mean_difference": -0.03, "mean_absolute_difference_as_percent_of_the_mean_size": null, "mean_absolute_difference_in_changes_between_members_as_percent_of_their_mean_size": null}}}, {"quantity": "the reaction energy, in eV", "methods_and_checks": [{"for": ["0%: a dangling bond on Si, backed by two Si and one O, with Si"], "about": "Plane-wave PAW DFT, with waves that fade out about a cutoff of 510 eV and end at 561, the one k-point (¼, ¼, ¼) and 0.01 eV of Gaussian smearing. A learned potential proposed each route, and r²SCAN and HSE06 each relaxed its ends and its elastic band, unless a member's note says otherwise. The other hybrids are single points on HSE06's path, and the other functionals on r²SCAN's. Each member has its own lowest route, so the partner atoms can differ, as well as what the series changes. A route has a start and an end. Each is this route's own local minimum, with the reactants or the products side by side, and their lowest form can lie well under it. Against 10 measured activation energies of H₂'s reaction with dangling bonds and of the H's loss, with zero-point terms, HSE06 was 0.35 eV off on average (16% of their size). That missed our marks, but beat predicting no change between like cases. The others' mean misses were: HISS 0.36 eV (17%), r²SCAN 0.39 eV (18%). At the Si and Ge of a channel, its barriers counted from H₂ in the gas were on average 0.33 eV too low (21%), and its energies to free an H atom 0.48 eV too high (18%). Some of the measured barriers count from H₂ dissolved in the oxide, which could move that first error by 0.1 eV (6%) either way. Those are all in Si, SiGe, SiC or SiO₂, and no other material's, passivant's or step's energy was checked. On SiO₂ on Si(001) (model 3): The disorder of so small a cell leaves a built-in field of about 0.5 V/nm in the film, in HSE06, which shifts its levels with depth."}, {"for": ["25%: a dangling bond on Si, backed by two Si and one O, with Si₀.₇₅Ge₀.₂₅"], "about": "Plane-wave PAW DFT, with waves that fade out about a cutoff of 510 eV and end at 561, the one k-point (¼, ¼, ¼) and 0.01 eV of Gaussian smearing. A learned potential proposed each route, and r²SCAN and HSE06 each relaxed its ends and its elastic band, unless a member's note says otherwise. The other hybrids are single points on HSE06's path, and the other functionals on r²SCAN's. Each member has its own lowest route, so the partner atoms can differ, as well as what the series changes. A route has a start and an end. Each is this route's own local minimum, with the reactants or the products side by side, and their lowest form can lie well under it. Against 10 measured activation energies of H₂'s reaction with dangling bonds and of the H's loss, with zero-point terms, HSE06 was 0.35 eV off on average (16% of their size). That missed our marks, but beat predicting no change between like cases. The others' mean misses were: HISS 0.36 eV (17%), r²SCAN 0.39 eV (18%). At the Si and Ge of a channel, its barriers counted from H₂ in the gas were on average 0.33 eV too low (21%), and its energies to free an H atom 0.48 eV too high (18%). Some of the measured barriers count from H₂ dissolved in the oxide, which could move that first error by 0.1 eV (6%) either way. Those are all in Si, SiGe, SiC or SiO₂, and no other material's, passivant's or step's energy was checked. On SiO₂ on strained Si₀.₇₅Ge₀.₂₅(001): The disorder of so small a cell leaves a built-in field of about 0.5 V/nm in the film, in HSE06, which shifts its levels with depth. The alloy's order has two planes of pure Si and two of half Ge in turn, which a trend with depth will follow. The three planes beside interface 2 have no Ge."}, {"for": ["50%: a dangling bond on Si, backed by one Ge, one O and one Si, with Si₀.₅Ge₀.₅"], "about": "Plane-wave PAW DFT, with waves that fade out about a cutoff of 510 eV and end at 561, the one k-point (¼, ¼, ¼) and 0.01 eV of Gaussian smearing. A learned potential proposed each route, and r²SCAN and HSE06 each relaxed its ends and its elastic band, unless a member's note says otherwise. The other hybrids are single points on HSE06's path, and the other functionals on r²SCAN's. Each member has its own lowest route, so the partner atoms can differ, as well as what the series changes. A route has a start and an end. Each is this route's own local minimum, with the reactants or the products side by side, and their lowest form can lie well under it. Against 10 measured activation energies of H₂'s reaction with dangling bonds and of the H's loss, with zero-point terms, HSE06 was 0.35 eV off on average (16% of their size). That missed our marks, but beat predicting no change between like cases. The others' mean misses were: HISS 0.36 eV (17%), r²SCAN 0.39 eV (18%). At the Si and Ge of a channel, its barriers counted from H₂ in the gas were on average 0.33 eV too low (21%), and its energies to free an H atom 0.48 eV too high (18%). Some of the measured barriers count from H₂ dissolved in the oxide, which could move that first error by 0.1 eV (6%) either way. Those are all in Si, SiGe, SiC or SiO₂, and no other material's, passivant's or step's energy was checked. On SiO₂ on strained Si₀.₅Ge₀.₅(001): The disorder of so small a cell leaves a built-in field of about 0.5 V/nm in the film, in HSE06, which shifts its levels with depth."}], "members": [{"member": "0%: a dangling bond on Si, backed by two Si and one O, with Si", "HSE06": 1.89, "HISS": 2.08, "r²SCAN": 1.83, "RPBE": 1.72}, {"member": "25%: a dangling bond on Si, backed by two Si and one O, with Si₀.₇₅Ge₀.₂₅", "note": "In r²SCAN the end lies under 0.03 eV below the top, and so is hardly a minimum.", "HSE06": 1.91, "HISS": 2.11, "r²SCAN": 1.84, "RPBE": 1.71}, {"member": "50%: a dangling bond on Si, backed by one Ge, one O and one Si, with Si₀.₅Ge₀.₅", "HSE06": 1.86, "HISS": 2.06, "r²SCAN": 1.79, "RPBE": 1.67}], "agreement": {"margin": 0.05, "all methods": {"on_each_member's_sign": {"agree": 3, "disagree": 0}, "on_each_pair's_order": {"agree": 0, "disagree": 0, "too_close_to_tell": 3}}, "HISS against HSE06": {"on_each_member's_sign": {"agree": 3, "disagree": 0}, "on_each_pair's_order": {"agree": 0, "disagree": 0, "too_close_to_tell": 3}, "mean_difference": 0.197, "mean_absolute_difference_as_percent_of_the_mean_size": 10.4, "mean_absolute_difference_in_changes_between_members_as_percent_of_their_mean_size": null}, "r²SCAN against HSE06": {"on_each_member's_sign": {"agree": 3, "disagree": 0}, "on_each_pair's_order": {"agree": 0, "disagree": 0, "too_close_to_tell": 3}, "mean_difference": -0.0667, "mean_absolute_difference_as_percent_of_the_mean_size": 3.5, "mean_absolute_difference_in_changes_between_members_as_percent_of_their_mean_size": null}, "RPBE against HSE06": {"on_each_member's_sign": {"agree": 3, "disagree": 0}, "on_each_pair's_order": {"agree": 0, "disagree": 0, "too_close_to_tell": 3}, "mean_difference": -0.187, "mean_absolute_difference_as_percent_of_the_mean_size": 9.9, "mean_absolute_difference_in_changes_between_members_as_percent_of_their_mean_size": null}}}, {"quantity": "the top's height over the separated reactants, with the site neutral, any molecule in the gas and any carrier at the band edge of the material that each member names, in eV", "methods_and_checks": [{"for": ["0%: a dangling bond on Si, backed by two Si and one O, with Si"], "about": "Plane-wave PAW DFT, with waves that fade out about a cutoff of 510 eV and end at 561, the one k-point (¼, ¼, ¼) and 0.01 eV of Gaussian smearing. A learned potential proposed each route, and r²SCAN and HSE06 each relaxed its ends and its elastic band, unless a member's note says otherwise. The other hybrids are single points on HSE06's path, and the other functionals on r²SCAN's. Each member has its own lowest route, so the partner atoms can differ, as well as what the series changes. A route has a start and an end. Each is this route's own local minimum, with the reactants or the products side by side, and their lowest form can lie well under it. Against 10 measured activation energies of H₂'s reaction with dangling bonds and of the H's loss, with zero-point terms, HSE06 was 0.35 eV off on average (16% of their size). That missed our marks, but beat predicting no change between like cases. The others' mean misses were: HISS 0.36 eV (17%), r²SCAN 0.39 eV (18%). At the Si and Ge of a channel, its barriers counted from H₂ in the gas were on average 0.33 eV too low (21%), and its energies to free an H atom 0.48 eV too high (18%). Some of the measured barriers count from H₂ dissolved in the oxide, which could move that first error by 0.1 eV (6%) either way. Those are all in Si, SiGe, SiC or SiO₂, and no other material's, passivant's or step's energy was checked. On SiO₂ on Si(001) (model 3): The disorder of so small a cell leaves a built-in field of about 0.5 V/nm in the film, in HSE06, which shifts its levels with depth."}, {"for": ["25%: a dangling bond on Si, backed by two Si and one O, with Si₀.₇₅Ge₀.₂₅"], "about": "Plane-wave PAW DFT, with waves that fade out about a cutoff of 510 eV and end at 561, the one k-point (¼, ¼, ¼) and 0.01 eV of Gaussian smearing. A learned potential proposed each route, and r²SCAN and HSE06 each relaxed its ends and its elastic band, unless a member's note says otherwise. The other hybrids are single points on HSE06's path, and the other functionals on r²SCAN's. Each member has its own lowest route, so the partner atoms can differ, as well as what the series changes. A route has a start and an end. Each is this route's own local minimum, with the reactants or the products side by side, and their lowest form can lie well under it. Against 10 measured activation energies of H₂'s reaction with dangling bonds and of the H's loss, with zero-point terms, HSE06 was 0.35 eV off on average (16% of their size). That missed our marks, but beat predicting no change between like cases. The others' mean misses were: HISS 0.36 eV (17%), r²SCAN 0.39 eV (18%). At the Si and Ge of a channel, its barriers counted from H₂ in the gas were on average 0.33 eV too low (21%), and its energies to free an H atom 0.48 eV too high (18%). Some of the measured barriers count from H₂ dissolved in the oxide, which could move that first error by 0.1 eV (6%) either way. Those are all in Si, SiGe, SiC or SiO₂, and no other material's, passivant's or step's energy was checked. On SiO₂ on strained Si₀.₇₅Ge₀.₂₅(001): The disorder of so small a cell leaves a built-in field of about 0.5 V/nm in the film, in HSE06, which shifts its levels with depth. The alloy's order has two planes of pure Si and two of half Ge in turn, which a trend with depth will follow. The three planes beside interface 2 have no Ge."}, {"for": ["50%: a dangling bond on Si, backed by one Ge, one O and one Si, with Si₀.₅Ge₀.₅"], "about": "Plane-wave PAW DFT, with waves that fade out about a cutoff of 510 eV and end at 561, the one k-point (¼, ¼, ¼) and 0.01 eV of Gaussian smearing. A learned potential proposed each route, and r²SCAN and HSE06 each relaxed its ends and its elastic band, unless a member's note says otherwise. The other hybrids are single points on HSE06's path, and the other functionals on r²SCAN's. Each member has its own lowest route, so the partner atoms can differ, as well as what the series changes. A route has a start and an end. Each is this route's own local minimum, with the reactants or the products side by side, and their lowest form can lie well under it. Against 10 measured activation energies of H₂'s reaction with dangling bonds and of the H's loss, with zero-point terms, HSE06 was 0.35 eV off on average (16% of their size). That missed our marks, but beat predicting no change between like cases. The others' mean misses were: HISS 0.36 eV (17%), r²SCAN 0.39 eV (18%). At the Si and Ge of a channel, its barriers counted from H₂ in the gas were on average 0.33 eV too low (21%), and its energies to free an H atom 0.48 eV too high (18%). Some of the measured barriers count from H₂ dissolved in the oxide, which could move that first error by 0.1 eV (6%) either way. Those are all in Si, SiGe, SiC or SiO₂, and no other material's, passivant's or step's energy was checked. On SiO₂ on strained Si₀.₅Ge₀.₅(001): The disorder of so small a cell leaves a built-in field of about 0.5 V/nm in the film, in HSE06, which shifts its levels with depth."}], "members": [{"member": "0%: a dangling bond on Si, backed by two Si and one O, with Si", "HSE06": 1.96, "HISS": 2.18, "r²SCAN": 1.87, "RPBE": 1.75}, {"member": "25%: a dangling bond on Si, backed by two Si and one O, with Si₀.₇₅Ge₀.₂₅", "note": "In r²SCAN the end lies under 0.03 eV below the top, and so is hardly a minimum.", "HSE06": 1.94, "HISS": 2.18, "r²SCAN": 1.85, "RPBE": 1.71}, {"member": "50%: a dangling bond on Si, backed by one Ge, one O and one Si, with Si₀.₅Ge₀.₅", "HSE06": 1.92, "HISS": 2.16, "r²SCAN": 1.83, "RPBE": 1.69}], "agreement": {"margin": 0.05, "all methods": {"on_each_member's_sign": {"agree": 3, "disagree": 0}, "on_each_pair's_order": {"agree": 0, "disagree": 0, "too_close_to_tell": 3}}, "HISS against HSE06": {"on_each_member's_sign": {"agree": 3, "disagree": 0}, "on_each_pair's_order": {"agree": 0, "disagree": 0, "too_close_to_tell": 3}, "mean_difference": 0.233, "mean_absolute_difference_as_percent_of_the_mean_size": 12.0, "mean_absolute_difference_in_changes_between_members_as_percent_of_their_mean_size": null}, "r²SCAN against HSE06": {"on_each_member's_sign": {"agree": 3, "disagree": 0}, "on_each_pair's_order": {"agree": 0, "disagree": 0, "too_close_to_tell": 3}, "mean_difference": -0.09, "mean_absolute_difference_as_percent_of_the_mean_size": 4.6, "mean_absolute_difference_in_changes_between_members_as_percent_of_their_mean_size": null}, "RPBE against HSE06": {"on_each_member's_sign": {"agree": 3, "disagree": 0}, "on_each_pair's_order": {"agree": 0, "disagree": 0, "too_close_to_tell": 3}, "mean_difference": -0.223, "mean_absolute_difference_as_percent_of_the_mean_size": 11.5, "mean_absolute_difference_in_changes_between_members_as_percent_of_their_mean_size": null}}}]}